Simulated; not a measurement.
{"formula": "Pa3Cu2Si4", "space_group": "C2/m", "property": "relaxed structure and formation energy", "method": {"name": "r²SCAN", "program": "dft", "known_error": "On compounds of Pa to Cm in our tests, with or without rVV10, it missed over 50 measured formation enthalpies by 0.07 to 0.08 eV per atom and 147 volumes by 2.2% on average. Its competing phases and elements may have used any of our builds. Put on one zero, their energies agreed within 0.13 meV per atom in nine of ten, but about one magnetic run in fifty ended in another state."}, "notes": ["A learned potential took the relaxation's first steps, and DFT finished it. No distortion of lower symmetry was looked for, except any that an order of spins or orbitals brings, so the crystal may be unstable against one.", "The values with spin–orbit coupling rest on a further run, with no atom moved and the spins started along c. All the others leave it out. With Pa to Cm we haven't tested the coupling's effect on the formation energy against measurement, and it can differ much between functionals and between programs.", "The hull is built from a list of measured and predicted phases of these elements, in the same method. Most of those were relaxed by a learned potential and then loosely by DFT, which in a few left the potential's cell as it was.", "In our tests the cohesive energies of 22 transition metals missed by 0.4 eV per atom on average, and a compound carries its elements' errors in proportion.", "In our tests the cohesive energies of Th to Cm missed by up to 1 eV per atom.", "The states at the Fermi level are averaged over about 0.1 eV.", "A label such as Pa1 counts that element's sites, in the structure's order.", "Our list of phases has no other structure of this formula, so none was compared.", "Few compounds of Pa have been made, so a missing competing phase is likelier than usual.", "A partly filled 5f shell has several states in r²SCAN, and a calculation can end in one that is up to 0.1 eV per atom above the lowest, with another gap and another ranking of the magnetic orders. In our tests, r²SCAN's volumes for metals with moments on uranium, plutonium or americium ran from 6% too small to 15% too large.", "Protactinium has no stable isotope, so this crystal is radioactive.", "DFT can miss strong correlation in the 5f bands of protactinium, so the real states at the Fermi level may be quite different."], "caution": "Some of these results are doubtful; see the notes after them.", "structure": {"cell": {"a": 10.598, "b": 3.987, "c": 7.974, "beta": 99.82}, "sites": [["Pa", "2a", 0, 0, 0], ["Pa", "4i", 0.3359, 0, 0.3289], ["Cu", "4i", 0.3864, 0, 0.7166], ["Si", "4i", 0.0604, 0, 0.39], ["Si", "4i", 0.2808, 0, 0.9413]], "relaxed_in": "r²SCAN", "before_relaxation": {"source": "a calculated one from the Alexandria database", "space_group": "C2/m", "cell": {"a": 10.593, "b": 4.011, "c": 7.997, "beta": 100.52}, "sites": [["Pa", "2a", 0, 0, 0], ["Pa", "4i", 0.3357, 0, 0.3293], ["Cu", "4i", 0.3861, 0, 0.7168], ["Si", "4i", 0.0597, 0, 0.3897], ["Si", "4i", 0.2803, 0, 0.9423]]}}, "values": {"formation_energy_eV_per_atom": -0.526, "energy_above_hull_meV_per_atom": 0, "cohesive_energy_eV_per_atom": 5.59, "band_gap_eV": 0.0, "states_at_fermi_level_per_eV_per_atom": 0.83, "unenhanced_sommerfeld_coefficient_mJ_per_K2_per_mol_of_atoms": 1.97, "density_g_per_cm3": 9.33, "volume_Å3_per_atom": 18.44, "magnetic_order": "ferromagnetic", "kind_of_order_is_decided_in_this_method": true, "net_moment_μB_per_formula_unit": 1.62, "formation_energy_with_spin_orbit_eV_per_atom": -0.553, "band_gap_with_spin_orbit_eV": 0.0, "dimensions_of_bonding": 3, "is_polar": false, "nearest_neighbours_Å": {"Cu–Si": 2.27, "Pa–Cu": 3.03, "Pa–Si": 3.04}, "neighbours": {"Pa1": "8 Si (4 at 3.04, 2 at 3.07 and 2 at 3.09 Å) and 4 Cu at 3.10 Å", "Pa2": "4 Cu (1 at 3.03, 1 at 3.05 and 2 at 3.06 Å) and 8 Si at 3.04 to 3.08 Å", "Cu": "3 Si (1 at 2.27 and 2 at 2.28 Å) and 6 Pa at 3.03 to 3.10 Å", "Si1": "2 Cu at 2.28 Å, 1 Si at 2.34 Å and 6 Pa at 3.04 to 3.08 Å", "Si2": "1 Cu at 2.27 Å, 2 Si at 2.34 Å and 6 Pa (4 at 3.04, 1 at 3.05 and 1 at 3.09 Å)"}, "shortest_distances_of_other_pairs_Å": {"Pa–Pa": 3.93, "Cu–Cu": 3.99}, "lowest_mixture_of_other_formulas": [{"formula": "Pa2CuSi3", "space_group": "P-6m2", "share_of_atoms": 0.667, "formation_energy_eV_per_atom": -0.534, "structure_is_by_analogy": true}, {"formula": "PaCuSi", "space_group": "P6_3/mmc", "share_of_atoms": 0.333, "formation_energy_eV_per_atom": -0.475, "structure_is_from": "Alexandria"}], "energy_above_that_mixture_meV_per_atom": -12}, "notes_on_the_results": {"notes": ["The formation energy is relative to tetragonal Pa, fcc Cu and diamond Si.", "The relaxed crystal is itself among the listed phases, one from Alexandria.", "The moments on protactinium are the spins alone, without the orbital moment, which opposes the spin and is usually as large or larger. The real moments on protactinium, and their order, may be quite different, and in many such metals they vanish.", "DFT often gives a metal weak moments that the real one lacks, so this one's may not be real.", "Its states at the Fermi level have no value with spin–orbit coupling, since the ground state and the further runs with it and without it don't all have the same net moment, which may or may not be the coupling's doing.", "The moments vanish in a run with spin–orbit coupling, so the magnetic order that is given may exist only without it."]}, "run_times": {"relaxation_and_ground_state": ["The learned potential PET-MAD, first guess at the structure, which DFT may not use (9 atoms): 8 s on 4 vCPUs (Intel Xeon).", "r²SCAN single point, 3 runs (9 atoms): from 6 s (200 k-points, light settings) to 10 s (60 k-points, spin-polarised) on 4 vCPUs (AMD EPYC), summing to 22 s.", "r²SCAN single point, 18 runs: from 5 s (9 atoms, 200 k-points, spin-polarised, light settings) to 55 s (18 atoms, 320 k-points, spin-polarised) on 16 vCPUs, summing to 7.5 min.", "r²SCAN relaxation, 4 runs: from 23 s (9 atoms, 240 k-points, 6 steps) to 2.3 min (18 atoms, 320 k-points, spin-polarised, 5 steps) on 16 vCPUs (Intel Xeon), summing to 5.3 min.", "r²SCAN single point, 8 runs (spin-polarised, light settings): from 56 s (18 atoms, 120 k-points) to 15 min (36 atoms, 80 k-points) on 16 vCPUs, summing to 26 min.", "r²SCAN single point with band energies (9 atoms, 640 k-points, bands at 424 k-points, spin-polarised): 47 s on 16 vCPUs (Intel Xeon).", "r²SCAN single point with density of states (9 atoms, 128 k-points, 1,024-point k-mesh for the density of states, spin-polarised): 22 s on 16 vCPUs (Intel Xeon).", "r²SCAN+SOC single point with density of states, 2 runs (9 atoms, 128 k-points, 1,024-point k-mesh for the density of states): 48 to 95 s each on 16 vCPUs.", "r²SCAN+SOC single point with density of states (9 atoms, 128 k-points, 1,024-point k-mesh for the density of states): 7.5 min on 32 vCPUs (AMD EPYC).", "Together these used 15 vCPU-hours."]}}